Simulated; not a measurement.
{"formula": "La3Zn2Al4", "space_group": "C2/m", "property": "plasma frequency and Fermi velocity", "method": {"name": "r²SCAN", "program": "The DFT code and BoltzTraP2 26.3.1", "known_error": "In our tests on 28 metals, its plasma frequencies missed the measured ones by 13% in the median and were mostly too high, most of all in the magnets Fe and FeSn, at 1.7 and 2.6 times the measured."}, "notes": ["BoltzTraP2 interpolated the bands from 746 irreducible k-points. The sums over the Fermi surface are at 300 K, without spin–orbit coupling. The plasma frequency is Drude's, unscreened. All electrons are taken to have one mean free path λ, which isn't calculated. Correlations that make electrons heavier are left out.", "These are the figures of the magnetic order that is given, and can change much with that order."], "caution": "The crystal's structure or ground state is in some doubt; see the notes after the results.", "structure": {"cell": {"a": 11.229, "b": 4.594, "c": 8.876, "beta": 106.79}, "sites": [["La", "2a", 0, 0, 0], ["La", "4i", 0.3496, 0, 0.3251], ["Zn", "4i", 0.3552, 0, 0.69], ["Al", "4i", 0.0805, 0, 0.4076], ["Al", "4i", 0.275, 0, 0.9373]], "relaxed_in": "r²SCAN", "starting_structure": "a calculated one from the Alexandria database"}, "values": {"plasma_frequency_eV": 2.71, "rms_fermi_velocity_1e5_m_per_s": 3.43, "resistivity_times_mean_free_path_1e-16_ohm_m2": 24.6, "lowest_plasma_frequency_eV": 2.32, "highest_plasma_frequency_eV": 2.92, "resistivity_times_mean_free_path_along_best_axis_1e-16_ohm_m2": 22.2, "resistivity_times_mean_free_path_along_worst_axis_1e-16_ohm_m2": 30.5, "spin_polarisation_of_current_percent": 13}, "ground_state": {"method": "r²SCAN", "program": "dft", "energy_above_hull_meV_per_atom": 38, "magnetic_order": "ferromagnetic", "kind_of_order_is_decided_in_this_method": false}, "notes_on_the_results": {"notes": ["The plasma frequency is 2.92 eV along b, 2.84 at 16° from a and 2.32 at 16° from the normal to the ab plane, with a root mean square of 2.71.", "The resistivity times λ is 22.2 × 10⁻¹⁶ Ω m² along b, 22.6 at 8° from a and 30.5 at 8° from the normal to the ab plane, with a harmonic mean of 24.6.", "The mean plasma frequency is 2.03 eV for the majority spin and 1.79 eV for the minority spin, which add in squares. In these sums the two spins have 0.29 and 0.29 states per eV and atom, with root-mean-square velocities of 3.62 and 3.23 × 10⁵ m/s. With one relaxation time, the current's spin polarisation is 13%, in favour of the majority spin.", "The remaining notes are on the crystal's structure and ground state.", "DFT often gives a metal weak moments that the real one lacks, so this one's may not be real."]}, "run_times": {"this_property": ["r²SCAN single point with band energies, 5 runs (9 atoms, 480 k-points, spin-polarised): from 39 s (bands at 113 k-points) to 59 s (bands at 746 k-points) on 16 vCPUs (AMD EPYC), summing to 4.2 min.", "BoltzTraP2, band interpolation and Boltzmann transport, 3 runs (9 atoms, 12 bands): from 5 s (113 irreducible k-points) to 6 s (746 irreducible k-points) on 4 vCPUs (AMD EPYC), summing to 16 s.", "Together these used 67 vCPU-minutes."]}}